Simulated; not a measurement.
{"what": "The passage of one Pd atom through monolayer 1H-MoS₂ with a 21.8° tilt boundary of pentagons and heptagons, with S–S bonds.", "series": ["Metals through monolayer 1H-MoS₂ with a 21.8° tilt boundary of pentagons and heptagons, with S–S bonds (the metal changes)", "Pd through openings in monolayer 1H-MoS₂ (the opening changes)"], "method": "Plane-wave PAW DFT in our DFT code, with a smooth cutoff about 450 eV, Gaussian smearing of 0.01 eV, a dipole correction and a search for lower electronic states at each minimum and top. Structures, and every value that names no other method, are from r²SCAN+rVV10 on Γ alone, at its own lattice constant. The values of HSE06+rVV10, rev-vdW-DF2, RPBE are single points at those structures, and not their own minima or saddles. HSE06's rVV10 has our DFT code's own fitted damping. RPBE has no dispersion. Each value under energies includes the change that r²SCAN+rVV10 gave on a Γ-centred 3×3 k-mesh. The periodic cell is neutral, with one guest, and the sheet free-standing, with no substrate, metal film or field. Energies are static, with no zero-point or thermal terms, and with collinear spin and no spin–orbit coupling.", "search": "The learned potential PET-MAD-S 1.6 proposed the structures: it dropped the atom on up to ten spots of each face (or of one, where they're alike) and put it at 16 random places in the sheet, all within 2.6 Å of the defect's middle, and relaxed 3 ways through, of which 1 had its minima relaxed in DFT. The minima and tops given here were then relaxed in r²SCAN+rVV10, with every atom free and the cell fixed, the tops by a climbing elastic band. The atom was also dropped into the widest channel in r²SCAN+rVV10 itself. The path is the lowest over all those hops, which may be joined through copies by symmetry. Hops that looked far lower than the highest weren't climbed. No path was tried on which the atom stays behind in place of one of the sheet's, so a lower route may exist.", "lab_check": "The barriers are unchecked, as we found no measured one for a metal's passage through a known opening. Against related measurements, mostly on supported sheets or bulk crystals, r²SCAN+rVV10 missed two of our marks. Taking a top under the free atom's energy plus 0.3 eV as passable, it gave 4 of 5 reported outcomes (3 of them inferred with DFT's help), but not the only one that was blocked, Au at bilayer silica. For K on graphene it gave a binding 46% (0.46 eV) stronger, and a height just over 7% lower, than those on graphite, against marks of 25% and 7%. It met our marks on 6 bond lengths in graphene's holes (1.2% off on average; 4 are EXAFS fits of N-doped carbon powders) and on adatoms' sites and magnetism (5 of 6 right, but not Co's site).", "known_errors": "The search can miss a lower path or minimum. A second one, with other random starts and twice the effort, moved 5 of 58 random cases' barriers by over 0.1 eV: one down by 0.4 eV (53%), and four up by 8 to 14%. Another learned potential led DFT to a barrier over 0.1 eV lower in 2 of 27 (by 4 to 5%), and to such a deeper minimum in 1 of 28 (by 7% of its binding). Cells about twice as large moved 10 barriers by 0.05 eV on average (1.5% of their mean, but 45% of the smallest), and their binding energies by up to 7%, though the cases that depend most on the k-mesh weren't among them. In 4 cases VASP, on the same structures, differed by up to 0.02 eV in the barrier (at most 8%) and up to 0.13 eV in the binding energy (29% of that one).", "definitions": "A minimum counts if the guest has pulled none of the sheet's atoms from its place and lies within 3.4 Å of the defect's axis, or else only where no other was found. A landing is the lowest such one that an atom dropped from that side relaxed into, which can lie within the sheet, or at which the proposed paths stopped at over 2.1 Å from the middle on that side, if the way from there has the same top. A barrier is the path's top over that landing, so it leaves out the energy to get away again afterwards. The binding energy is the free atom's and the empty sheet's, less that of the deepest minimum that counts, which needn't lie on the path. A height is over the sheet's middle plane, as that lies about the atom. The solid metal is fcc Pd.", "empty_sheet": {"cell": "Mo40S80", "unstrained_lattice_constant_A": 3.172, "faces_are_alike": true, "widest_straight_channel_radius_to_the_nuclei_A": 2.02, "cell_moment_muB": {"r²SCAN+rVV10": 0.0, "HSE06+rVV10": 0.0, "rev-vdW-DF2": 0.0, "RPBE": 0.0}, "highest_filled_and_lowest_empty_level_from_the_upper_vacuum_eV": {"r²SCAN+rVV10": [-5.43, -5.31], "HSE06+rVV10": [-5.77, -5.17]}, "about": "The cell holds two opposed boundaries, 10.5 Å apart, and its sides were relaxed before the guest came. The second has the other element's like bonds, and the levels can be its."}, "free_atom_moment_muB": {"r²SCAN+rVV10": 0.0, "HSE06+rVV10": 0.0, "rev-vdW-DF2": 0.0, "RPBE": 0.0}, "outcome": "A trap lies on the path, out of which the atom has to climb about 1.2 eV in r²SCAN+rVV10, more than the barrier from above. In r²SCAN+rVV10 the cell's moment is 0 μB at the upper landing and 2 at the top, so the barrier assumes that the spin changes freely on the way. In r²SCAN+rVV10 the opening holds the atom 1.6 eV more tightly than the perfect sheet does, so getting away costs more than passing.", "energies": {"barrier_from_above_eV": {"r²SCAN+rVV10": 0.72, "HSE06+rVV10": 0.66, "rev-vdW-DF2": 0.64, "RPBE": 0.74}, "binding_energy_eV": {"r²SCAN+rVV10": 4.26, "HSE06+rVV10": 4.05, "rev-vdW-DF2": 3.89, "RPBE": 2.54}, "top_over_the_free_atom_eV": {"r²SCAN+rVV10": -3.03, "HSE06+rVV10": -2.61, "rev-vdW-DF2": -2.79, "RPBE": -1.51}, "top_over_the_deepest_minimum_eV": {"r²SCAN+rVV10": 1.24, "HSE06+rVV10": 1.44, "rev-vdW-DF2": 1.1, "RPBE": 1.03}, "deepest_minimum_over_the_solid_metal_eV": {"r²SCAN+rVV10": 0.17}, "top_over_the_solid_metal_eV": {"r²SCAN+rVV10": 1.41}, "deepest_minimum_over_an_adatom_on_the_perfect_sheet_eV": {"r²SCAN+rVV10": -1.61, "HSE06+rVV10": -1.9, "rev-vdW-DF2": -1.55, "RPBE": -1.01}, "top_over_an_adatom_on_the_perfect_sheet_eV": {"r²SCAN+rVV10": -0.38, "HSE06+rVV10": -0.46, "rev-vdW-DF2": -0.44, "RPBE": 0.02}}, "agreement": {"barrier_from_above": "The 4 functionals span 0.10 eV (14% of r²SCAN+rVV10's value), and agree on the sign.", "binding_energy": "The 4 functionals span 1.72 eV (40% of r²SCAN+rVV10's value), and agree on the sign.", "top_over_the_free_atom": "The 4 functionals span 1.52 eV (50% of r²SCAN+rVV10's value), and agree on the sign."}, "landing_from_above": {"height_A": 1.2, "nearest_neighbours_A": {"S": [2.25, 2.25, 2.46, 2.46], "Mo": [2.68, 2.74, 2.74]}, "guest_hirshfeld_moment_muB": 0.11, "guest_bader_charge_e": 0.13, "sheet_bonds_opened": ["S–S from 2.07 to 2.83 Å"], "largest_move_of_a_sheet_atom_A": 0.45, "cell_moment_muB": {"r²SCAN+rVV10": 2.0, "HSE06+rVV10": 2.0, "rev-vdW-DF2": 1.86, "RPBE": 1.96}, "about_the_moments": "On the finer k-mesh r²SCAN+rVV10 gives the cell 0.0 μB, so these moments, and the splitting of any levels, come partly from the coarser one.", "highest_filled_and_lowest_empty_level_from_the_upper_vacuum_eV": {"r²SCAN+rVV10": [-5.5, -5.44], "HSE06+rVV10": [-5.81, -5.41]}}, "deepest_minimum": {"height_A": -0.0, "nearest_neighbours_A": {"S": [2.28, 2.28, 2.28, 2.28], "Mo": [2.69, 2.7, 2.83, 2.83, 3.1]}, "guest_hirshfeld_moment_muB": 0.0, "guest_bader_charge_e": 0.07, "sheet_bonds_opened": ["S–S from 2.07 to 2.94 Å", "S–S from 2.07 to 2.95 Å"], "largest_move_of_a_sheet_atom_A": 0.44, "cell_moment_muB": {"r²SCAN+rVV10": 0.0, "HSE06+rVV10": 0.0, "rev-vdW-DF2": 2.0, "RPBE": 2.0}, "highest_filled_and_lowest_empty_level_from_the_upper_vacuum_eV": {"r²SCAN+rVV10": [-5.51, -5.41], "HSE06+rVV10": [-5.83, -5.36]}}, "top_of_the_path": {"height_A": 0.58, "nearest_neighbours_A": {"S": [2.25, 2.25], "Mo": [2.63, 2.63, 2.75]}, "guest_hirshfeld_moment_muB": 0.1, "guest_bader_charge_e": 0.1, "sheet_bonds_opened": ["S–S from 2.07 to 2.98 Å"], "largest_move_of_a_sheet_atom_A": 0.5, "cell_moment_muB": {"r²SCAN+rVV10": 2.0, "HSE06+rVV10": 2.0, "rev-vdW-DF2": 2.0, "RPBE": 2.0}, "highest_filled_and_lowest_empty_level_from_the_upper_vacuum_eV": {"r²SCAN+rVV10": [-5.52, -5.44], "HSE06+rVV10": [-5.83, -5.4]}, "energy_of_bending_the_sheet_alone_eV": 1.67}, "path": {"about": "From above to below, in r²SCAN+rVV10, without the finer mesh. Energies count from the landing from above, and the images' include the smearing's entropy.", "steps": [{"minimum_eV": 0.0, "height_A": 1.2, "nearest_neighbours_A": {"S": [2.25, 2.25, 2.46, 2.46], "Mo": [2.68, 2.74, 2.74]}}, {"hop": "climbed", "top_eV": 0.69, "images_height_A": [1.2, 0.58, 0.18, 0.03, -0.0], "images_eV": [0.0, 0.69, -0.22, -0.51, -0.53], "images_cell_moment_muB": [2.0, 2.0, 2.0, 0.0, 0.0]}, {"minimum_eV": -0.53, "height_A": -0.0, "nearest_neighbours_A": {"S": [2.28, 2.28, 2.28, 2.28], "Mo": [2.69, 2.7, 2.83, 2.83, 3.1]}}, {"hop": "a copy of another by symmetry", "top_eV": 0.69, "images_height_A": [0.0, -0.03, -0.18, -0.58, -1.2], "images_eV": [-0.53, -0.51, -0.22, 0.69, 0.0], "images_cell_moment_muB": [0.0, 0.0, 2.0, 2.0, 2.0]}, {"minimum_eV": 0.0, "height_A": -1.2, "nearest_neighbours_A": {"S": [2.25, 2.25, 2.46, 2.46], "Mo": [2.68, 2.74, 2.74]}}], "crosses_this_far_from_the_axis_A": 1.2}, "structures": {"about": "Cartesian positions in Å, from r²SCAN+rVV10, of the guest and of 24 of the sheet's atoms about its way.", "cell": [[16.932, 0.0, 0.0], [0.0, 20.971, 0.0], [0.0, 0.0, 17.0]], "empty": ["Mo -0.55 2.23 0.00", "S -1.19 3.98 1.54", "S -1.19 3.98 -1.54", "S -1.87 1.04 1.67", "S -1.87 1.04 -1.67", "S 1.22 1.80 1.53", "S 1.22 1.80 -1.53", "Mo 2.41 3.28 0.00", "Mo -0.55 -2.23 0.00", "S 1.22 -1.80 1.53", "S 1.22 -1.80 -1.53", "S -1.87 -1.04 1.67", "S -1.87 -1.04 -1.67", "S -1.19 -3.98 1.54", "S -1.19 -3.98 -1.54", "S -4.79 0.00 1.56", "S -4.79 0.00 -1.56", "Mo 2.41 -3.28 0.00", "S -4.27 3.06 1.59", "Mo -3.67 1.41 0.00", "Mo 1.90 0.00 0.00", "S 3.68 0.00 1.56", "S 3.68 0.00 -1.56", "Mo -3.67 -1.41 0.00"], "landing_from_above": ["Pd -0.31 0.00 1.37", "Mo -0.62 2.44 0.16", "S -1.21 4.23 1.62", "S -1.20 4.05 -1.52", "S -1.97 1.41 1.89", "S -1.82 1.06 -1.44", "S 1.28 1.85 1.67", "S 1.19 1.76 -1.34", "Mo 2.42 3.31 0.05", "Mo -0.62 -2.44 0.16", "S 1.28 -1.85 1.67", "S 1.19 -1.76 -1.34", "S -1.97 -1.41 1.89", "S -1.82 -1.06 -1.44", "S -1.21 -4.23 1.61", "S -1.20 -4.05 -1.52", "S -4.78 0.00 1.66", "S -4.74 0.00 -1.47", "Mo 2.42 -3.31 0.05", "S -4.30 3.15 1.64", "Mo -3.68 1.44 0.12", "Mo 2.08 0.00 0.15", "S 3.80 0.00 1.70", "S 3.72 0.00 -1.52", "Mo -3.68 -1.44 0.12"], "deepest_minimum": ["Pd -1.21 0.00 0.00", "Mo -0.57 2.62 0.00", "S -1.19 4.31 1.56", "S -1.19 4.31 -1.56", "S -1.80 1.47 1.64", "S -1.80 1.47 -1.64", "S 1.23 1.89 1.50", "S 1.23 1.89 -1.50", "Mo 2.43 3.37 0.00", "Mo -0.57 -2.62 0.00", "S 1.23 -1.89 1.50", "S 1.23 -1.89 -1.50", "S -1.81 -1.47 1.64", "S -1.81 -1.47 -1.64", "S -1.19 -4.31 1.56", "S -1.19 -4.31 -1.56", "S -4.61 0.00 1.55", "S -4.61 0.00 -1.56", "Mo 2.43 -3.37 0.00", "S -4.30 3.16 1.57", "Mo -3.59 1.54 0.00", "Mo 1.89 0.00 0.00", "S 3.64 0.00 1.57", "S 3.64 0.00 -1.58", "Mo -3.59 -1.54 0.00"], "top_of_the_path": ["Pd -0.65 0.00 0.75", "Mo -0.62 2.56 0.14", "S -1.21 4.32 1.61", "S -1.22 4.14 -1.54", "S -1.90 1.49 1.88", "S -1.79 1.15 -1.39", "S 1.26 1.87 1.59", "S 1.19 1.81 -1.38", "Mo 2.43 3.34 0.04", "Mo -0.62 -2.56 0.14", "S 1.26 -1.87 1.59", "S 1.19 -1.81 -1.38", "S -1.90 -1.49 1.88", "S -1.79 -1.15 -1.39", "S -1.20 -4.32 1.61", "S -1.22 -4.14 -1.54", "S -4.73 0.00 1.69", "S -4.69 0.00 -1.42", "Mo 2.43 -3.34 0.04", "S -4.30 3.18 1.66", "Mo -3.65 1.48 0.15", "Mo 2.03 0.00 0.12", "S 3.75 0.00 1.69", "S 3.70 0.00 -1.52", "Mo -3.65 -1.48 0.15"]}, "run_times": ["relaxation with r²SCAN+rVV10 in our DFT code (3 atoms): 6 s on 8 vCPUs (AMD EPYC).", "starting structures, relaxed by the learned potential PET-MAD-S 1.6 (120 atoms): 83 s on 4 vCPUs (AMD EPYC).", "relaxation with r²SCAN+rVV10 in our DFT code (120 atoms): 51 s on 16 vCPUs (AMD EPYC).", "r²SCAN+rVV10 relaxations in our DFT code, with searches for lower electronic states, 8 runs (120 to 121 atoms): 254 to 913 s each on 16 vCPUs (AMD EPYC, Intel Xeon).", "a search for resting places and paths, by the learned potential PET-MAD-S 1.6 (121 atoms): 725 s on 8 vCPUs (AMD EPYC).", "r²SCAN+rVV10 climbing elastic band in our DFT code, with a search for lower electronic states at its top (121 atoms): 2,924 s on 16 vCPUs (Intel Xeon).", "single points in our DFT code, with searches for lower electronic states, by r²SCAN+rVV10, rev-vdW-DF2, RPBE, 5 runs (1 to 121 atoms): 143 to 2,399 s each on 16 vCPUs (AMD EPYC).", "HSE06+rVV10 single point in our DFT code, started from r²SCAN+rVV10's, with searches for lower electronic states, 5 runs (1 to 121 atoms): 25 to 221 s each on one H200.", "single points in our DFT code, with searches for lower electronic states, by r²SCAN+rVV10 (120 atoms): 393 s on 16 vCPUs (AMD EPYC).", "r²SCAN+rVV10 relaxation of the solid metal in our DFT code (1 atoms): 8 s on 8 vCPUs (AMD EPYC)."]}